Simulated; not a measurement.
{"formula": "Ni(NO3)2", "space_group": "R-3", "property": "effective masses", "method": {"name": "r²SCAN+U without spin–orbit coupling or phonons, as the bare bands' conductivity masses, averaged over each edge's carriers at 300 K", "program": "The DFT code and BoltzTraP2 26.3.1"}, "notes": ["A carrier's mass is the harmonic mean over directions.", "The distance to the next band is the least at one k-point, among the states within 0.1 eV of the edge.", "A density-of-states mass is that of one band with both spins which would hold as many carriers.", "The moments are held in their order, which a real crystal may have lost at 300 K. Another order, even of nearly the same energy, can halve or double a heavy mass.", "These masses can depend strongly on the U, and with the same U two codes differed by a quarter in one of our tests. Real carriers in such a crystal may hop as small polarons, which are left out.", "Coordinates of k are in the reciprocal axes of the conventional cell.", "The remaining notes are on the crystal's structure and ground state.", "In our tests on oxides of divalent Mn or Ni, the gap in r²SCAN with a U was mostly too narrow, by up to 1.8 eV.", "r²SCAN+U can choose the wrong magnetic order, or give one to a crystal that really has none."], "caution": "Some of these results are doubtful; see the notes after them.", "structure": {"cell": {"a": 10.371, "c": 12.689}, "sites": [["Ni", "3a", 0, 0, 0], ["Ni", "9e", 0.5, 0, 0], ["N", "6c", 0, 0, 0.3334], ["N", "18f", 0.0449, 0.2758, 0.1162], ["O", "18f", 0.0109, 0.6368, 0.6207], ["O", "18f", 0.0063, 0.883, 0.6666], ["O", "18f", 0.0331, 0.6037, 0.1425], ["O", "18f", 0.068, 0.1686, 0.1125]], "relaxed_in": "r²SCAN+U (U = 2.4 eV on Ni)", "starting_structure": "a calculated one from the Open Quantum Materials Database"}, "values": {"electron_mass_mₑ": 26, "electron_masses_by_direction_mₑ": {"in the ab plane": 27, "along c": 24}, "electron_density_of_states_mass_mₑ": 14, "effective_density_of_conduction_states_at_300_K_per_cm3": 1.3e+21, "conduction_bottom_at": "near k = (0.2, 0.56, 0.33)", "distance_to_the_next_conduction_band_of_its_spin_eV": 0.0, "distance_to_the_conduction_bottom_of_the_other_spin_eV": 0.06, "hole_mass_mₑ": 4.0, "hole_density_of_states_mass_mₑ": 2.5, "effective_density_of_valence_states_at_300_K_per_cm3": 9.7e+19, "valence_top_at": "Γ", "distance_to_the_next_valence_band_of_its_spin_eV": 0.01, "distance_to_the_valence_top_of_the_other_spin_eV": 0.62}, "ground_state": {"method": "r²SCAN+U", "program": "dft", "energy_above_hull_meV_per_atom": 0, "magnetic_order": "ferromagnetic", "kind_of_order_is_decided_in_this_method": false}, "notes_on_the_results": {"notes": ["The conduction band comes within 0.02 eV of its bottom at the zone-boundary point k = (0, 1, 0.5) too.", "The remaining notes are on the crystal's structure and ground state.", "The magnetic order is undecided, since the lowest states are too close to rank with confidence.", "The gap depends on the order: in r²SCAN+U and on the same k-points, another state, with opposed spins and no net moment, has a gap that is 0.15 eV wider."], "on_the_method": {"known_error": "We have no test on magnets or on bands as narrow as its electrons' and holes', whose masses depend strongly on the functional and the U, and whose real carriers often hop as small polarons."}}, "run_times": {"this_property": ["r²SCAN+U single point with band energies, 6 runs (36 atoms, 128 k-points, spin-polarised): from 26 s (bands at 1 k-point) to 93 s (bands at 320 k-points) on 16 vCPUs (AMD EPYC), summing to 5.8 min.", "BoltzTraP2, band interpolation and Boltzmann transport (36 atoms, 22 bands, 208 irreducible k-points): 6 s on 4 vCPUs (AMD EPYC).", "Together these used 92 vCPU-minutes."]}}